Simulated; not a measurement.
{"formula": "Ba2YbCu3O7", "space_group": "Pmmm", "property": "orbital make-up of the electronic states", "method": {"name": "r²SCAN, with Löwdin's projections of the states", "program": "our DFT code", "known_error": "In our tests on 61 crystals, our DFT code and VASP agreed within 0.05 eV on a centre and 1 point on a share nine times in ten, but another choice of orbitals often changes a share by 10 to 60% of itself, and typically moves a centre by 0.1 eV, or by 0.3 for an early metal's d and 0.7 for a metal's p."}, "notes": ["Our DFT code projects the states on free atoms' orbitals, made orthogonal by Löwdin's method, and our own script averages over energy, so counts and shares are approximate.", "A shell's centre is the mean energy of the middle 80% of its filled states, over all its element's atoms, and its marks are the means around their 10% and 90% points. Its count includes its share of the bonds, so a formally empty shell has one too.", "What a shell has below the lowest energy that is counted, as in the 2s bands of N, O and F, is left out, so its count can be short.", "Energies are from the Fermi level, and states are counted down to −12 eV, or −17 for Ba 5p. A shell may have gaps between its marks, so its centre is a mean and needn't be a level. Weight in a distant band can pull a mark far out, and the centre too.", "Densities of states are of both spins, and are converged to about 5%, except beside narrow peaks and in dips. Those at the Fermi level are averaged over about 0.1 eV, so beside a steep edge they take in its tail.", "The rest of the states lies in shells that aren't named, such as most elements' outer s, or in no orbital, as between the atoms. Most metals' empty p shells aren't projected on, so their neighbours' counts and shares take in part of that weight.", "The empty d shell of Ba is projected on for the shares, and not for the counts.", "The d shells of Ba and Yb are wide enough to take in part of the neighbours' states, so their weight in the filled states and at the Fermi level can be too high.", "These states are calculated without spin–orbit coupling, which would split Ba 5p and Yb 4f.", "The remaining notes are on the crystal's structure and ground state.", "r²SCAN binds trivalent Yb too weakly, by about 0.6 eV for each Yb atom beyond its usual error, and divalent YbCl₂ by 0.4, in our tests against measurement. It also puts Yb's filled 4f levels too high, which narrows the gap of a compound of divalent Yb or closes it. r²SCAN binds monovalent Cu in oxides too weakly against divalent Cu and the metal, by about 0.1 eV for each Cu atom in our test against measurement. So it makes Cu₂O unstable against CuO and Cu, though the real one is stable.", "r²SCAN can give a metal moments that are too large, or that the real one lacks, and can choose the wrong order."], "caution": "The crystal's structure or ground state is in some doubt; see the notes after the results.", "values": {"filled_shells": {"Ba 5p": {"electrons_per_atom": 5.9, "centre_eV": -10.89, "lower_mark_eV": -11.3, "upper_mark_eV": -9.4}, "Yb 5d": {"electrons_per_atom": 1.2, "centre_eV": -3.95, "lower_mark_eV": -6.6, "upper_mark_eV": -1.6}, "Yb 4f": {"electrons_per_atom": 13.1, "centre_eV": -1.8, "lower_mark_eV": -2.7, "upper_mark_eV": -0.8}, "Cu 3d": {"electrons_per_atom": 9.2, "centre_eV": -2.79, "lower_mark_eV": -4.9, "upper_mark_eV": -0.9}, "O 2p": {"electrons_per_atom": 5.1, "centre_eV": -2.76, "lower_mark_eV": -5.4, "upper_mark_eV": -0.6}}, "states_at_the_fermi_level_per_eV_per_atom": 0.2, "mean_states_per_eV_per_atom_in_ranges_from_the_fermi_level": {"−1.5 to 0 eV": 1.09, "−0.3 to 0 eV": 0.39, "0 to 0.3 eV": 0.13, "0 to 1.5 eV": 0.18}, "shares_at_the_fermi_level_percent": {"O 2p": 50, "Cu 3d": 36, "Yb 4f": 5, "Ba 5d": 1, "the rest": 7}, "states_at_the_fermi_level_per_eV_per_atom_of_its_element": {"Ba 5d": 0.014, "Yb 5d": 0.009, "Yb 4f": 0.13, "Cu 3d": 0.31, "O 2p": 0.19}}, "structure": {"cell": {"a": 3.801, "b": 3.858, "c": 11.616}, "sites": [["Ba", "2q", 0, 0, 0.3173], ["Yb", "1a", 0, 0, 0], ["Cu", "1h", 0.5, 0.5, 0.5], ["Cu", "2t", 0.5, 0.5, 0.1427], ["O", "1d", 0.5, 0, 0.5], ["O", "2r", 0, 0.5, 0.1197], ["O", "2s", 0.5, 0, 0.12], ["O", "2t", 0.5, 0.5, 0.3406]], "relaxed_in": "r²SCAN", "starting_structure": "a calculated one from the Open Quantum Materials Database"}, "ground_state": {"method": "r²SCAN", "program": "our DFT code", "energy_above_hull_meV_per_atom": 9, "magnetic_order": "antiferromagnetic"}, "notes_on_the_results": {"notes": ["Within 1.5 eV of the Fermi level the density of states, per eV and atom and averaged over about 0.1 eV, is highest (1.77) at −0.80 eV. It stays above half of that from −2.73 to −0.53 eV, which reaches beyond those 1.5 eV. Within 1.5 eV of the Fermi level it is lowest (0.094) at +0.25 eV.", "The remaining notes are on the crystal's structure and ground state.", "With an open 4f shell on Yb, the crystal may really have a gap: in our tests r²SCAN left none in NaYbS₂, to which HSE06 gave 2.2 eV.", "Spin–orbit coupling takes the ground state's density of states at the Fermi level from 0.20 to 0.13 per eV per atom."]}, "run_times": {"this_property": ["Our DFT code, r²SCAN single point with density of states, 2 runs (26 atoms, 147 k-points, 864-point k-mesh for the density of states, spin-polarised): 4.1 to 4.6 min each on 16 vCPUs (AMD EPYC).", "Of these, the runs added for the analysis of the shells (methods run: r²SCAN) used 66 vCPU-minutes.", "Of these, the runs added for the analysis of the Fermi level (methods run: r²SCAN) used 73 vCPU-minutes.", "A calculation may also rest on runs that weren't added for it."]}}